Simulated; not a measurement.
{"formula": "CsSnI3", "space_group": "Pnma", "property": "relaxed structure and ground state", "method": {"name": "revPBE", "program": "dft", "in_general": "The crystal is relaxed with density functional theory in a plane-wave PAW code, using revPBE, a GGA functional, with spin. DFT starts from a learned potential's guess (PET-MAD or PET-OMat) where that lies near the starting structure, and from the starting structure too where the guess goes far. A few collinear magnetic orders are tried wherever a moment survives, and the relaxation keeps the starting symmetry unless such an order lowers it. All this is at 0 K, for perfectly ordered crystals, without zero-point energy, spin–orbit coupling, a Hubbard U or long-range dispersion forces.", "caveats": ["Spin–orbit coupling, which is left out, may narrow this gap. In our tests on 207 iodides, pooled over methods from PBE and r²SCAN to hybrids and G₀W₀, it took 0.2 eV off the gap in the median, and up to 0.5.", "Two forms have this group. This is the black perovskite, and the yellow form is calculated apart."]}, "structure": {"cell": {"a": 9.067, "b": 12.751, "c": 8.933}, "sites": [["Cs", "4c", 0.0452, 0.25, 0.5113], ["Sn", "4a", 0, 0, 0], ["I", "4c", -0.0062, 0.25, 0.0545], ["I", "8d", 0.2148, 0.5282, 0.2859]], "relaxed_in": "revPBE", "starting_structure": "a calculated one from the Materials Project", "before_relaxation": {"space_group": "Pnma", "cell": {"a": 8.678, "b": 12.624, "c": 8.73}, "sites": [["Cs", "4c", 0.005, 0.25, 0.4906], ["Sn", "4a", 0, 0, 0], ["I", "4c", 0.0004, 0.25, 0.0198], ["I", "8d", 0.2024, 0.5083, 0.2972]]}}, "values": {"volume_Å3_per_atom": 51.64, "density_g_per_cm3": 4.07, "formation_energy_eV_per_atom": -0.954, "band_gap_eV": 0.97, "least_direct_gap_eV": 0.97, "magnetic_order": "none"}, "notes_on_the_results": {"notes": ["Relaxed CsSnI₃: space group Pnma, 20 atoms in the primitive cell, 51.64 Å³ per atom, 4.07 g/cm³", "Neighbours: Cs has 9 I at 4.10 to 4.87 Å [1 more I at 5.03 Å]. Sn has 6 I (4 at 3.23 and 2 at 3.24 Å) [SnI₆ octahedron]. I1 has 2 Sn at 3.23 Å (163° apart) and 3 Cs (2 at 4.11 and 1 at 4.87 Å). I2 has 2 Sn at 3.23 and 3.24 Å (159° apart) and 3 Cs (1 at 4.10, 1 at 4.33 and 1 at 4.36 Å).", "DFT ends in this structure both from the starting structure and from a learned potential's guess.", "Formation energy: −0.954 eV per atom, from bcc Cs (space group Im-3m), grey Sn (space group Fd-3m) and solid I₂ (space group Cmce).", "Magnetism: no moments survive from a start with parallel spins.", "Band gap (revPBE): 0.97 eV, direct, at Γ. Spin–orbit coupling, which is left out, may narrow this gap. In our tests on 207 iodides, pooled over methods from PBE and r²SCAN to hybrids and G₀W₀, it took 0.2 eV off the gap in the median, and up to 0.5."]}, "run_times": {"this_calculation": ["revPBE single point, 2 runs (20 atoms, 18 k-points, spin-polarised): 1.9 to 2.0 min each on 4 vCPUs (Intel Xeon).", "revPBE relaxation, 3 runs (20 atoms): from 10 s (36 k-points, 2 steps) to 46 s (24 k-points, 6 steps) on 16 vCPUs, summing to 70 s.", "revPBE single point with band energies (20 atoms, 24 k-points, bands at 57 k-points): 25 s on 16 vCPUs (AMD EPYC).", "revPBE single point with band energies (20 atoms, 24 k-points, bands at 4 k-points): 93 s on 4 vCPUs (Intel Xeon).", "Together these used 47 vCPU-minutes."]}}